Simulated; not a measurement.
{"formula": "Zn4Si2O7(OH)2·H2O", "space_group": "Imm2", "property": "a calculation that gave no result", "of": "the volume at which its energy is least, and the bulk modulus", "method": {"name": "AFQMC on the volume, starting from the crystal as relaxed in r²SCAN", "program": "our DFT code", "in_general": "Auxiliary-field quantum Monte Carlo (AFQMC), without a constraint, in a supercell of up to 168 electrons, carried to the infinite crystal by Hartree–Fock and the random-phase approximation (RPA). It takes three volumes, without vibrations. For twelve simple crystals its volumes lay 0.9% above the measurements in Goldzak et al. (2022) on average, and r²SCAN's 1.2%. Its bulk moduli missed by 2% (at most 8%), and r²SCAN's by 3%. Our DFT code does the random walk, with harder atomic datasets than a ground state's, at their own cutoff. VASP gives Hartree–Fock and the RPA. Our own scripts choose the supercells, extrapolate in the basis and the k-mesh, and add the parts."}, "notes": ["Its times may leave out other runs that it had begun."], "structure": {"cell": {"a": 8.423, "b": 10.719, "c": 5.089}, "sites": [["Zn", "8e", 0.2029, 0.1623, 0], ["H", "4c", 0.3777, 0, 0.1736], ["H", "4c", 0.411, 0, 0.6482], ["Si", "4d", 0, 0.1465, 0.507], ["O", "2a", 0, 0, 0.5937], ["O", "2b", 0, 0.5, 0.027], ["O", "4c", 0.3041, 0, 0.0277], ["O", "4d", 0, 0.165, 0.1911], ["O", "8e", 0.1599, 0.2061, 0.6343]], "relaxed_in": "r²SCAN", "starting_structure": "a measured one from the Crystallography Open Database"}, "notes_on_the_results": {"notes": ["On the k-mesh that it needs, the RPA that corrects for the cell's size could outlast the 20 hours that a run is given here. The check before a run only estimates that mesh, so it passes some cells that are then refused."]}, "run_times": {"this_calculation": ["Our DFT code, PBEsol ground state (20 atoms, 12 k-points): 7 s on 4 vCPUs (AMD EPYC).", "Choice of k-meshes: 1 s on 4 vCPUs (AMD EPYC).", "Together these used 32 vCPU-seconds."]}}